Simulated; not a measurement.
{"formula": "Na2AgYBr6", "space_group": "R3", "property": "relaxed structure and formation energy", "method": {"name": "r²SCAN+rVV10", "program": "dft"}, "notes": ["A learned potential took the relaxation's first steps, and DFT finished it. No distortion of lower symmetry was looked for, except any that an order of spins or orbitals brings, so the crystal may be unstable against one.", "The hull is built from a list of measured and predicted phases of these elements, in the same method. Most of those were relaxed by a learned potential and then loosely by DFT, which in a few left the potential's cell as it was.", "In our tests the cohesive energies of 22 transition metals missed by 0.4 eV per atom on average, and a compound carries its elements' errors in proportion.", "A label such as Na1 counts that element's sites, in the structure's order.", "The formation energy is relative to bcc Na, fcc Ag, hcp Y (ferromagnetic in r²SCAN+rVV10, unlike the real metal; the moments lower that metal by about 40 meV per Y atom) and solid Br₂.", "Our list of phases has no other structure of this formula, so none was compared.", "r²SCAN+rVV10 puts Cu's and Ag's filled d levels too high, so such a compound's gap is typically 1 to 2 eV too narrow, and can close."], "structure": {"cell": {"a": 7.212, "c": 19.451}, "sites": [["Na", "3a", 0, 0, 0], ["Na", "3a", 0, 0, 0.492], ["Ag", "3a", 0, 0, 0.1955], ["Y", "3a", 0, 0, 0.687], ["Br", "9b", 0.0326, 0.3392, 0.7642], ["Br", "9b", 0.0308, 0.6753, 0.2641]], "relaxed_in": "r²SCAN+rVV10", "before_relaxation": {"source": "a calculated one from the Alexandria database", "space_group": "R3", "cell": {"a": 7.384, "c": 19.774}, "sites": [["Na", "3a", 0, 0, 0], ["Na", "3a", 0, 0, 0.4909], ["Ag", "3a", 0, 0, 0.2009], ["Y", "3a", 0, 0, 0.6889], ["Br", "9b", 0.0378, 0.3376, 0.7649], ["Br", "9b", 0.0381, 0.6794, 0.266]]}}, "values": {"formation_energy_eV_per_atom": -1.644, "energy_above_hull_meV_per_atom": 16, "cohesive_energy_eV_per_atom": 3.51, "band_gap_eV": 3.69, "gap_is_direct": false, "least_direct_gap_eV": 3.8, "density_g_per_cm3": 4.11, "volume_Å3_per_atom": 29.2, "magnetic_order": "none", "dimensions_of_bonding": 3, "is_polar": true, "nearest_neighbours_Å": {"Y–Br": 2.78, "Ag–Br": 2.8, "Na–Br": 2.88}, "neighbours": {"Na1": "6 Br (3 at 2.88 and 3 at 2.96 Å) [NaBr₆ octahedron, angles 83 to 100°]", "Na2": "6 Br (3 at 2.88 and 3 at 3.02 Å) [NaBr₆ octahedron, angles 79 to 104°]", "Ag": "6 Br (3 at 2.80 and 3 at 2.96 Å) [AgBr₆ octahedron, angles 83 to 99°]", "Y": "6 Br (3 at 2.78 and 3 at 2.82 Å) [YBr₆ octahedron, angles 86 to 94°]", "Br1": "1 Y at 2.78 Å, 2 Na at 2.88 and 2.96 Å and 1 Ag at 2.96 Å", "Br2": "1 Ag at 2.80 Å, 1 Y at 2.82 Å and 2 Na at 2.88 and 3.02 Å"}, "shortest_distances_of_other_pairs_Å": {"Na–Y": 3.79, "Na–Ag": 3.8}, "lowest_mixture_of_other_formulas": [{"formula": "NaBr", "space_group": "Fm-3m", "share_of_atoms": 0.4, "formation_energy_eV_per_atom": -1.8, "structure_is_from": "the Materials Project"}, {"formula": "YBr3", "space_group": "C2/m", "share_of_atoms": 0.4, "formation_energy_eV_per_atom": -2.13, "structure_is_from": "the Materials Project"}, {"formula": "AgBr", "space_group": "Fm-3m", "share_of_atoms": 0.2, "formation_energy_eV_per_atom": -0.436, "structure_is_from": "the Materials Project"}], "energy_above_that_mixture_meV_per_atom": 16}, "notes_on_the_results": {"notes": ["Through its 6 Br, Na1 shares a face with 1 Ag, edges with 3 Y, and corners with 6 Na (Na–Br–Na 125 to 131°) and 3 Ag. Through its 6 Br, Na2 shares a face with 1 Y, edges with 3 Ag, and corners with 6 Na (Na–Br–Na 125 to 131°) and 3 Y. Through its 6 Br, Ag shares a face with 1 Na, edges with 3 Na, and corners with 3 Na and 6 Y. Through its 6 Br, Y shares a face with 1 Na, edges with 3 Na, and corners with 3 Na and 6 Ag.", "No moments survive from a start with parallel spins.", "The band gap is indirect, from the zone-boundary point k = (0.5, 0, 0.5) to the zone-boundary point k = (0, 0.5, 1). The least direct gap lies at the zone-boundary point k = (0, 0.5, 1). Here k is in the reciprocal axes of the conventional cell."], "on_the_method": {"known_error": "On compounds with a large volume per atom in our tests, it missed measured formation enthalpies by 0.06 eV per atom and volumes by 1.7% on average. Its competing phases and elements may have used any of our builds. Put on one zero, their energies agreed within 0.13 meV per atom in nine of ten, but about one magnetic run in fifty ended in another state."}}, "run_times": {"relaxation_and_ground_state": ["The learned potential PET-MAD, first guess at the structure, which DFT may not use (10 atoms): 14 s on 4 vCPUs (Intel Xeon).", "r²SCAN+rVV10 single point, 2 runs (10 atoms): 16 s (5×5×5 k-mesh) and 17 s (50 k-points, spin-polarised) on 4 vCPUs (Intel Xeon).", "r²SCAN+rVV10 relaxation (10 atoms, 50 k-points, 5 steps): 5 s on 16 vCPUs (Intel Xeon).", "r²SCAN+rVV10 single point with band energies (10 atoms, 50 k-points, bands at 42 k-points): 6 s on 16 vCPUs (Intel Xeon).", "r²SCAN+rVV10 single point with band energies (10 atoms, 50 k-points, bands at 21 k-points): 12 s on 4 vCPUs (Intel Xeon).", "Together these used 6.9 vCPU-minutes."]}}